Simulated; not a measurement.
{"formula": "BaLa2CoS5", "space_group": "I4/mcm", "property": "Bader charges", "method": {"name": "r²SCAN, with Bader's analysis of the density", "program": "our DFT code", "known_error": "In our tests on over 100 crystals, our DFT code's and VASP's mean charges of an element differed by 0.01 e in the median, and by about 0.3 e at most, in perchlorates, where our DFT code's match a calculation with all the electrons."}, "notes": ["Sites are numbered by element in the order of the structure's list, and are given only where an element's atoms differ by 0.05 e or more.", "A Bader charge is not an oxidation state: in a salt it's usually smaller, and in an alloy it also counts how the atoms share the space.", "Our own script averages the atoms' charges, and gives any maximum of the density on a bond between two like atoms of a non-metal or metalloid to those atoms.", "The remaining notes are on the crystal's structure and ground state.", "r²SCAN can choose the wrong magnetic order, or give one to a crystal that really has none."], "caution": "The crystal's structure or ground state is in some doubt; see the notes after the results.", "values": {"mean_charges_e": {"Ba": 1.54, "La": 1.9, "Co": 0.89, "S": -1.25}, "charges_of_unlike_sites_e": {"S1": -1.3, "S2": -1.23}, "mean_basin_volumes_Å3": {"Ba": 26.5, "La": 20.3, "Co": 12.5, "S": 27.4}}, "structure": {"cell": {"a": 7.984, "c": 13.604}, "sites": [["Ba", "4a", 0, 0, 0.25], ["La", "8h", 0.1641, 0.6641, 0], ["Co", "4b", 0, 0.5, 0.25], ["S", "4c", 0, 0, 0], ["S", "16l", 0.1471, 0.6471, 0.3624]], "relaxed_in": "r²SCAN", "starting_structure": "a measured one from the Crystallography Open Database"}, "ground_state": {"method": "r²SCAN", "program": "our DFT code", "energy_above_hull_meV_per_atom": 0, "magnetic_order": "ferromagnetic", "kind_of_order_is_decided_in_this_method": false}, "notes_on_the_results": {"notes": ["The remaining notes are on the crystal's structure and ground state.", "The magnetic order is undecided, since the states that were compared may fill their orbitals differently.", "Without a U, the gap in r²SCAN of a compound with moments on an open d shell can be several times too narrow."]}, "run_times": {"this_property": ["Our DFT code, r²SCAN single point with Bader charges (18 atoms, 5×5×5 k-mesh, spin-polarised): 27 s on 16 vCPUs (AMD EPYC)."]}}